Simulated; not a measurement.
{"formula": "CuFe2Cl6", "space_group": "Cc", "property": "altermagnetism and spin splitting", "method": {"name": "r²SCAN+U+rVV10 (U = 2.5 eV on Fe)", "program": "dft", "known_error": "Its classing of a given order agreed with a second analysis for all 137 antiferromagnets in our tests, and r²SCAN overstated the largest splitting by 40% in the one metal that we set against photoemission (Yang et al., arXiv:2405.12575)."}, "notes": ["These values belong to the calculated collinear order, which may well not be the real one, and another order would have others.", "The remaining notes are on the crystal's structure and ground state.", "r²SCAN binds monovalent Cu in halides too weakly against divalent Cu and the metal, by 0.3 to 0.5 eV for each Cu atom in our tests against measurement. So it makes the real CuCl, CuBr and CuI unstable, and halides with less Cu too stable.", "r²SCAN+U+rVV10 can choose the wrong magnetic order, or give one to a crystal that really has none.", "With a U, an order of the d orbitals can distort a crystal far more than it really does."], "caution": "The crystal's structure or ground state is in some doubt; see the notes after the results.", "structure": {"cell": {"a": 12.822, "b": 11.415, "c": 6.241, "beta": 109.68}, "sites": [["Cu", "4a", 0, 0.166, 0], ["Fe", "4a", 0.1974, 0.4103, 0.0454], ["Fe", "4a", 0.3021, 0.0965, 0.4359], ["Cl", "4a", 0.1136, 0.096, 0.335], ["Cl", "4a", 0.1239, 0.2419, 0.8551], ["Cl", "4a", 0.125, 0.4225, 0.3425], ["Cl", "4a", 0.368, 0.0764, 0.1352], ["Cl", "4a", 0.3706, 0.2615, 0.6417], ["Cl", "4a", 0.3859, 0.4065, 0.1594]], "relaxed_in": "r²SCAN+U+rVV10 (U = 2.5 eV on Fe)", "starting_structure": "a calculated one from the Alexandria database"}, "values": {"is_altermagnet": true, "largest_spin_moment_within_a_sphere_μB": 3.54, "wave_type": "d", "mean_splitting_in_the_top_1_eV_of_filled_states_eV": 0.015, "mean_splitting_in_the_bottom_1_eV_of_empty_states_eV": 0.015, "largest_splitting_in_those_filled_states_eV": 0.085, "is_clearly_below_other_sorts_of_order": false, "best_other_order_less_best_altermagnet_meV_per_magnetic_atom": null}, "ground_state": {"method": "r²SCAN+U+rVV10", "program": "dft", "energy_above_hull_meV_per_atom": 100, "magnetic_order": "antiferromagnetic"}, "notes_on_the_results": {"notes": ["In the calculated order, spins are opposed in all of the Cu–Fe2 pairs at 3.64 Å and in none of the Cu–Fe1 pairs at 3.71 Å. An element's sites are numbered as they come in the structure. The real crystal's pattern can be another.", "It is an altermagnet, of d-wave type. No translation or inversion takes one spin's atoms to the other's, but a glide reflection does. So the two spins' bands are split, with a sign that changes across two surfaces through Γ. Of the orders that were searched, the best that isn't an altermagnet came out no higher than it. That compares the best order of each sort on the structure and k-points of the search's rougher runs, and so leaves out what each gains by relaxing. An order that alternates from cell to cell is no altermagnet. For each of the 5 distinct ways to double the cell, the one that is most like this order was also run, with no atom moved from this order's own relaxed structure. The lowest of those, which alternates across the (110) planes, lies 9.2 meV per Cu or Fe atom higher.", "The splittings leave out spin–orbit coupling, and are between each band and the same band of the other spin at its k-point. A mean splitting is over a mesh of 251 k-points that is skewed to keep off the planes where symmetry allows no splitting. The largest splitting found in the top 1 eV of the filled states is 0.085 eV, between −0.08 and 0.00 eV from the valence top, at the zone-boundary point k = (0.5, 0.5, −0.5). Bands are paired in order of energy, which understates a splitting where they cross. Here k is in the reciprocal axes of the conventional cell.", "Its class and wave type belong to the distorted crystal, and can be others in space group C2/c, with which the relaxation began.", "The remaining notes are on the crystal's structure and ground state.", "The crystal's relaxation began in space group C2/c with 18 atoms in the primitive cell, and didn't keep that symmetry.", "In rougher runs, whose k-points may differ, another magnetic order lies only 1.0 meV per Cu or Fe atom below the one that is given, and has a gap in r²SCAN+U+rVV10 that is about 0.3 eV narrower.", "The crystal has moments on Cu, which has no U, and in our tests on such compounds the gap in r²SCAN+U+rVV10 was typically a third of HSE06's."]}, "run_times": {"this_property": ["r²SCAN+U+rVV10 single point with band energies (18 atoms, 96 k-points, bands at 125 k-points, spin-polarised): 50 s on 16 vCPUs (AMD EPYC).", "r²SCAN+U+rVV10 single point, 6 runs (spin-polarised): from 18 s (18 atoms, 64 k-points) to 2.7 min (36 atoms, 32 k-points) on 16 vCPUs, summing to 6.1 min.", "Together these used 1.9 vCPU-hours."]}}